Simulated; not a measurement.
{"step": "CHNH2* → CHNH* + H*", "face": "Ru(0001)", "about": "Part of a network of reactions for the thermal atomic layer deposition of Ru on itself. The slab was cut from the crystal at rev-vdW-DF2's lattice (a = 2.711, c = 4.276 Å), and is 6.4 Å thick, with its lowest 50% of atoms held. In rev-vdW-DF2's tests of this slab with Cl, CO and an adatom, a finer k-mesh than the energies' moved an energy of adsorption by up to 0.01 eV (0.5%), a wider cell (where the site was the same) by 0.01 eV (0.6%), and more held layers by 0.07 eV (3.3%), where the percentages are of those energies' mean size.", "method": "Plane-wave PAW DFT in our DFT code. rev-vdW-DF2 made the structures and vibrations, from starts that learned potentials proposed, and r²SCAN+rVV10, optB88-vdW and RPBE are single points on those structures. optB88-vdW is close kin to rev-vdW-DF2, so their agreement shows little, and RPBE has no dispersion, so it binds large fragments too weakly. A star marks what is adsorbed. Each fragment is alone in its cell on a clean face, where a film that grows is crowded and rough. Energies are electronic, with no zero-point energy unless they say so. The slab is Ru64, with its lowest 32 atoms held, in a cell of 1.02 nm² by 22.5 Å, with a dipole correction. Its k-mesh is 2×2 shifted for structures and 3×3 shifted for energies, which are extrapolated from a Gaussian smearing of 0.2 eV. Each energy had a search for lower electronic states. rev-vdW-DF2's also tested for a magnet, and the other methods have spin only where it found one. Wavenumbers are with the slab held still, so by the reduced mass the stretch of a bond to one of its atoms is too low, by up to about half where that atom is much the lighter. Reactants and products are each at their lowest found, and apart, from runs that aren't among those timed here. Atoms count as bonded within 1.22 times the sum of their covalent radii plus 0.1 Å, and hollows of different stacking aren't told apart.", "search": "The learned potential PET-MAD began 18 scans and 40 guesses with the bonds half made, and refined the lowest, which it also tried at 24 other places. Another learned potential climbed from 32 copies of the lowest tops. DFT tried 4 of the lowest paths, and a lower one may exist. Moves between sites and conformers are taken to be faster than the step. One calculator jumped between all these structures, which is the likely cause of any warning on its trajectory's energy.", "known_errors": ["Against 15 barriers of small molecules on Ru, Rh, Ir and NiAl, derived from measurements (three are those of functionals that match molecular beams, one of them RPBE), the mean absolute error was 0.41 eV (46% of the mean size) in rev-vdW-DF2, 0.50 (55%) in r²SCAN+rVV10, 0.35 (39%) in optB88-vdW and 0.16 (18%) in RPBE. On average rev-vdW-DF2 put the 7 from the gas 0.56 eV (77%) too low, the 5 splittings on the surface 0.29 eV (31%) too low and the 3 recombinations 0.28 eV (22%) too high. In rev-vdW-DF2, 29 differences between them of over 0.2 eV (0.87 on average) were 58% off, and 86% had the right sign. So rev-vdW-DF2 missed our pass mark (0.2 eV and 25%, with differences under 50% off and 85% right in sign). RPBE met it. Trends between faces are barely tested. No measured case had a halogen, a precursor or a large ligand, or was on Mo or a silicide.", "A random 162 steps were searched again on PET-MAD alone, about three times as hard and from another seed. In rev-vdW-DF2 its top was over 0.1 eV lower (about 14% of a typical barrier) in 24, and that much higher in 11. Only 10 of the lower ones were converged saddles that lead to the products, and those were at most 0.5 eV lower.", "As a test of the program alone, VASP made r²SCAN+rVV10 single points on the same structures for 1099 steps of smaller fragments without spin. Its barriers differed from our DFT code's by a mean 0.004 eV (0.6% of their mean size), and by at most 0.03."], "outcome": "The top is a saddle that was converged on DFT's forces, with a negative curvature along its mode. DFT relaxations from its two sides gave the structures before and after it. Those could stop at 0.05 eV/Å, so either may be a shelf and no true minimum.", "top_above_the_reactants_eV": {"rev-vdW-DF2": 1.02, "r²SCAN+rVV10": 1.03, "optB88-vdW": 1.08, "RPBE": 1.11, "range": "0.09 eV, 8% of their mean size (0.06 eV without RPBE)"}, "reaction_energy_eV": {"rev-vdW-DF2": -0.46, "r²SCAN+rVV10": -0.54, "optB88-vdW": -0.41, "RPBE": -0.37, "range": "0.17 eV, 38% of their mean size (0.13 eV without RPBE)", "signs": "agree"}, "rates": {"about": "By transition-state theory, at kT/h over the highest in free energy of the top and the two sides, with no tunnelling, diffusion or count of equivalent paths. Where two fragments meet, a constant is per site, and is to be multiplied by both coverages. The adsorbate's atoms vibrate harmonically on a rigid slab, with imaginary modes and those under 50 cm⁻¹ raised to that, which understates the entropy of what is loosely bound.", "°C": [200, 300, 400], "forward": {"rev-vdW-DF2_zero_point_change_to_the_top_eV": -0.18, "rev-vdW-DF2_prefactor_over_the_top_at_300_°C_per_s": "1.3e+13", "log10_rate_constant_per_s": {"rev-vdW-DF2": [4.1, 5.7, 6.9], "r²SCAN+rVV10": [3.9, 5.6, 6.8], "optB88-vdW": [3.4, 5.2, 6.4], "RPBE": [3.2, 5.0, 6.2], "range": [0.9, 0.7, 0.7], "range_without_RPBE": [0.7, 0.5, 0.5]}}, "backward": {"rev-vdW-DF2_zero_point_change_to_the_top_eV": -0.03, "rev-vdW-DF2_prefactor_over_the_top_at_300_°C_per_s": "1.5e+13", "log10_rate_constant_per_s": {"rev-vdW-DF2": [-2.4, 0.4, 2.3], "r²SCAN+rVV10": [-3.4, -0.5, 1.6], "optB88-vdW": [-2.5, 0.3, 2.3], "RPBE": [-2.4, 0.4, 2.3], "range": [1.0, 0.9, 0.7], "range_without_RPBE": [1.0, 0.9, 0.7]}}}, "in_rev-vdW-DF2": {"apart": {"CHNH2*": "C to 2 Ru; N to 1 Ru", "CHNH*": "C to 2 Ru; N to 2 Ru", "H*": "H to 3 Ru"}, "along_the_path": {"before": {"eV_against_the_top_on_the_structures_mesh": -1.01, "parting_N3–H5_Å": 1.03, "bonded": "C to 2 Ru; N to 1 Ru"}, "top": {"eV_against_the_top_on_the_structures_mesh": 0.0, "parting_N3–H5_Å": 1.33, "bonded": "C to 2 Ru; N to 2 Ru; H to 1 Ru"}, "after": {"eV_against_the_top_on_the_structures_mesh": -1.45, "parting_N3–H5_Å": 2.88, "bonded": "C to 2 Ru; N to 2 Ru; H to 3 Ru"}}, "at_the_top": {"bonds_to_the_slab_Å": {"C1–Ru(s)": [2.03, 2.2], "N3–Ru(s)": [2.12, 2.31], "H5–Ru(s)": [1.76]}, "own_bonds_Å": {"C1–H2": 1.1, "C1–N3": 1.4, "N3–H4": 1.03, "N3–H5": 1.33}, "bader_charge_e": -0.35, "bader_charges_e": {"C1": 0.08, "H2": 0.06, "N3": -1.04, "H4": 0.4, "H5": 0.15}, "work_function_eV": {"clean": 5.3, "with_it": 4.59}, "d_band_centre_of_the_bonded_atoms_when_clean_eV": -1.46, "largest_move_of_a_slab_atom_Å": 0.1, "wavenumbers_cm-1": "1186i 144 241 289 455 540 637 710 826 1066 1151 1253 1602 2998 3333", "structure_Å": "C1 0.00 0.00 1.69; H2 0.05 -0.66 2.56; N3 0.63 1.24 1.82; H4 1.25 1.43 2.61; H5 -0.19 2.30 1.79; Ru(s) -1.20 -0.04 0.05; Ru(s) 1.52 -0.02 0.10; Ru(s) 0.21 2.38 0.08"}}, "run_times": ["a search for a fragment's poses with the learned potential PET-MAD (69 atoms): 86 s on 16 vCPUs (AMD EPYC).", "a search for a step's saddles with the learned potential PET-MAD (69 atoms): 602 s on 16 vCPUs (AMD EPYC).", "rev-vdW-DF2 search for a saddle and its ends in our DFT code, with the learned potential PET-MAD choosing the steps, 2 runs (69 atoms): 426 to 590 s each on 16 vCPUs (AMD EPYC).", "rev-vdW-DF2 relaxation of a slab in our DFT code (64 atoms): 29 s on 16 vCPUs (AMD EPYC).", "rev-vdW-DF2 single point on a slab in our DFT code, with a search for lower electronic states, 3 runs (64 to 69 atoms): 16 to 310 s each on 16 vCPUs (AMD EPYC).", "r²SCAN+rVV10 single point on a slab in our DFT code, with a search for lower electronic states, 2 runs (64 to 69 atoms): 122 to 130 s each on 16 vCPUs (AMD EPYC).", "optB88-vdW single point on a slab in our DFT code, with a search for lower electronic states, 2 runs (64 to 69 atoms): 32 to 48 s each on 16 vCPUs (AMD EPYC).", "RPBE single point on a slab in our DFT code, with a search for lower electronic states, 2 runs (64 to 69 atoms): 24 to 32 s each on 16 vCPUs (AMD EPYC).", "searches for saddles and their ends with a learned potential, and not DFT (69 atoms): 14 s on one shared H100.", "rev-vdW-DF2 force constants of an adsorbate by finite differences in our DFT code (69 atoms): 314 s on 16 vCPUs (AMD EPYC)."]}